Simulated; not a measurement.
{"formula": "IrAs3", "space_group": "Im-3", "property": "the elastic constants, and the bulk, shear and Young's moduli", "method": {"name": "small strains, starting from the crystal as relaxed in r²SCAN", "program": "our DFT code", "run_in": "r²SCAN", "as_run": ["Our DFT code strained the relaxed crystal, in r²SCAN."], "in_general": "The cell is strained slightly along each independent direction, its atoms are relaxed, and the elastic constants are read from the stresses, in the ground state's own method and magnetic order. The moduli are Hill's means for a dense polycrystal at 0 K. They say how a perfect crystal gives at first, and nothing of when it yields or breaks. Our DFT code, VASP or ABINIT gives the forces and stresses, and our own scripts fit the constants to them. Outside our DFT code they also relax the atoms, and they correct VASP's stress for its cutoff."}, "notes": ["Our DFT code strained the relaxed crystal, in r²SCAN."], "values": {"bulk_modulus_in_GPa": 143, "shear_modulus_in_GPa": 97, "Young's_modulus_in_GPa": 238}, "structure": {"cell": {"a": 8.514}, "sites": [["Ir", "8c", 0.25, 0.25, 0.25], ["As", "24g", 0, 0.1451, 0.3479]], "relaxed_in": "r²SCAN", "starting_structure": "a measured one from the Crystallography Open Database"}, "notes_on_the_results": {"notes": ["Elastic constants in GPa (atoms relaxed under strains of about 1%): C₁₁ = 285, C₁₂ = 72.8, C₄₄ = 91.9.", "A polycrystal, by Hill's mean: bulk modulus 143 GPa, shear modulus 97.3 GPa, Young's modulus 238 GPa, Poisson's ratio 0.22."]}, "run_times": {"this_calculation": ["Our DFT code, r²SCAN relaxation in a fixed cell for the elastic constants, 2 runs (16 atoms, 9×9×9 k-mesh, 4 steps): 1.8 to 1.9 min each on 16 vCPUs (AMD EPYC)."]}}